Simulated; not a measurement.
{"formula": "Ba2Sn3Bi4", "space_group": "P-1", "property": "Bader charges", "method": {"name": "r²SCAN+rVV10, with Bader's analysis of the density", "program": "our DFT code", "known_error": "In our tests on over 100 crystals, our DFT code's and VASP's mean charges of an element differed by 0.01 e in the median, and by about 0.3 e at most, in perchlorates, where our DFT code's match a calculation with all the electrons."}, "notes": ["Sites are numbered by element in the order of the structure's list, and are given only where an element's atoms differ by 0.05 e or more.", "A Bader charge is not an oxidation state: in a salt it's usually smaller, and in an alloy it also counts how the atoms share the space.", "Our own script averages the atoms' charges, and gives any maximum of the density on a bond between two like atoms of a non-metal or metalloid to those atoms.", "Electrons between the atoms, as in an electride, count as an atom's unless the density has a maximum there.", "The values leave out spin–orbit coupling.", "The remaining notes are on the crystal's structure and ground state.", "The crystal's structure is within 0.1 Å of space group C2/m."], "caution": "The crystal's structure or ground state is in some doubt; see the notes after the results.", "structure": {"cell": {"a": 4.563, "b": 6.901, "c": 10.874, "alpha": 99.62, "beta": 89.68, "gamma": 70.73}, "sites": [["Ba", "2i", 0.2461, 0.5123, 0.7165], ["Sn", "1a", 0, 0, 0], ["Sn", "2i", 0.4248, 0.1432, 0.4135], ["Bi", "2i", -0.0397, 1.0824, 0.7273], ["Bi", "2i", 0.3362, 0.3269, 0.0168]], "relaxed_in": "r²SCAN+rVV10", "starting_structure": "a calculated one from the Alexandria database"}, "values": {"mean_charges_e": {"Ba": 1.24, "Sn": -0.2, "Bi": -0.48}, "charges_of_unlike_sites_e": {"Sn1": 0.11, "Sn2": -0.35}, "mean_basin_volumes_Å3": {"Ba": 30.0, "Sn": 35.0, "Bi": 38.3}}, "ground_state": {"method": "r²SCAN+rVV10", "program": "our DFT code", "energy_above_hull_meV_per_atom": 60, "magnetic_order": "none"}, "notes_on_the_results": {"notes": ["The remaining notes are on the crystal's structure and ground state.", "The crystal's relaxation moved far from the starting structure."]}, "run_times": {"this_property": ["Our DFT code, r²SCAN+rVV10 single point with Bader charges (9 atoms, 330 k-points): 33 s on 16 vCPUs (AMD EPYC)."]}}